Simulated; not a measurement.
{"formula": "La2IrAgGe4", "space_group": "Amm2", "property": "orbital make-up of the electronic states", "method": {"name": "r²SCAN, with Löwdin's projections of the states", "program": "our DFT code", "known_error": "In our tests on 61 crystals, our DFT code and VASP agreed within 0.05 eV on a centre and 1 point on a share nine times in ten, but another choice of orbitals often changes a share by 10 to 60% of itself, and typically moves a centre by 0.1 eV, or by 0.3 for an early metal's d and 0.7 for a metal's p."}, "notes": ["Our DFT code projects the states on free atoms' orbitals, made orthogonal by Löwdin's method, and our own script averages over energy, so counts and shares are approximate.", "A shell's centre is the mean energy of the middle 80% of its filled states, over all its element's atoms, and its marks are the means around their 10% and 90% points. Its count includes its share of the bonds, so a formally empty shell has one too.", "Energies are from the Fermi level, and states are counted down to −12 eV, or −17 for La 5d, Ge 4s and Ge 4p. A shell may have gaps between its marks, so its centre is a mean and needn't be a level. Weight in a distant band can pull a mark far out, and the centre too.", "Densities of states are of both spins, and are converged to about 5%, except beside narrow peaks and in dips. Those at the Fermi level are averaged over about 0.1 eV, so beside a steep edge they take in its tail.", "The rest of the states lies in shells that aren't named, such as most elements' outer s, or in no orbital, as between the atoms. Most metals' empty p shells aren't projected on, so their neighbours' counts and shares take in part of that weight.", "The d shell of La is wide enough to take in part of the neighbours' states, so its weight in the filled states and at the Fermi level can be too high.", "The f shell of La is empty in the free atom, so its count is mixed in from other states, and its weight in the filled states and at the Fermi level depends much on the projection.", "These states are calculated without spin–orbit coupling, which would split Ir 5d."], "structure": {"cell": {"a": 4.433, "b": 4.453, "c": 17.509}, "sites": [["La", "2a", 0, 0, 0], ["La", "2b", 0.5, 0, 0.2188], ["Ir", "2a", 0, 0, 0.7934], ["Ag", "2b", 0.5, 0, 0.441], ["Ge", "2a", 0, 0, 0.3581], ["Ge", "2a", 0, 0, 0.6552], ["Ge", "2b", 0.5, 0, 0.5833], ["Ge", "2b", 0.5, 0, 0.8582]], "relaxed_in": "r²SCAN", "starting_structure": "a calculated one from the Open Quantum Materials Database"}, "values": {"filled_shells": {"La 5d": {"electrons_per_atom": 2.1, "centre_eV": -2.44, "lower_mark_eV": -8.1, "upper_mark_eV": -0.4}, "La 4f": {"electrons_per_atom": 0.2, "centre_eV": -1.7, "lower_mark_eV": -5.7, "upper_mark_eV": -0.2}, "Ir 5d": {"electrons_per_atom": 8.0, "centre_eV": -2.97, "lower_mark_eV": -5.2, "upper_mark_eV": -1.0}, "Ag 4d": {"electrons_per_atom": 9.7, "centre_eV": -5.64, "lower_mark_eV": -6.5, "upper_mark_eV": -4.4}, "Ge 4s": {"electrons_per_atom": 1.4, "centre_eV": -8.74, "lower_mark_eV": -10.6, "upper_mark_eV": -3.2}, "Ge 4p": {"electrons_per_atom": 2.8, "centre_eV": -3.08, "lower_mark_eV": -6.9, "upper_mark_eV": -0.7}}, "states_at_the_fermi_level_per_eV_per_atom": 0.31, "mean_states_per_eV_per_atom_in_ranges_from_the_fermi_level": {"−1.5 to 0 eV": 0.57, "−0.3 to 0 eV": 0.36, "0 to 0.3 eV": 0.3, "0 to 1.5 eV": 0.36}, "shares_at_the_fermi_level_percent": {"Ge 4p": 37, "La 5d": 29, "Ir 5d": 14, "La 4f": 6, "Ge 4s": 5, "Ag 4d": 3, "the rest": 6}, "states_at_the_fermi_level_per_eV_per_atom_of_its_element": {"La 5d": 0.36, "La 4f": 0.076, "Ir 5d": 0.35, "Ag 4d": 0.07, "Ge 4s": 0.034, "Ge 4p": 0.23}}, "ground_state": {"method": "r²SCAN", "program": "our DFT code", "energy_above_hull_meV_per_atom": 39, "magnetic_order": "none"}, "notes_on_the_results": {"notes": ["Within 1.5 eV of the Fermi level the density of states, per eV and atom and averaged over about 0.1 eV, is highest (0.74) at −0.80 eV. It stays above half of that from −2.53 to −0.18 eV, which reaches beyond those 1.5 eV. Within 1.5 eV of the Fermi level it is lowest (0.27) at +0.90 eV."]}, "run_times": {"this_property": ["Our DFT code, r²SCAN single point with density of states (8 atoms, 8×8×8 k-mesh, 15×15×15 k-mesh for the density of states): 67 s on 16 vCPUs (AMD EPYC)."]}}